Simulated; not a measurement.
{"formula": "Ti5TaO12", "space_group": "C2/m", "property": "a calculation that gave no result", "of": {"calculation": "the dielectric response"}, "method": {"name": "the dielectric response, for the crystal as relaxed in r²SCAN+U (U = 1.4 eV on Ti)", "program": "dft"}, "notes": ["The remaining notes are on the crystal's structure and ground state.", "The ground state's two gaps alone don't show whether spin–orbit coupling has inverted the bands.", "r²SCAN+U can choose the wrong magnetic order, or give one to a crystal that really has none.", "A U can give moments to a compound with one d electron that really has none, as it does the metal SrVO₃, and VO₂, whose ions really pair."], "caution": "The crystal's structure or ground state is in some doubt; see the notes after the results.", "structure": {"cell": {"a": 8.862, "b": 6.589, "c": 7.2, "beta": 113.13}, "sites": [["Ti", "2a", 0, 0, 0], ["Ti", "4i", 0.3377, 0, 0.328], ["Ti", "4i", 0.3432, 0, 0.8423], ["Ta", "2c", 0, 0, 0.5], ["O", "4g", 0, 0.2956, 0], ["O", "4i", 0.1025, 0, 0.2969], ["O", "4i", 0.2327, 0, 0.0382], ["O", "4i", 0.4357, 0, 0.6301], ["O", "8j", 0.1645, 0.1989, 0.6646]], "relaxed_in": "r²SCAN+U (U = 1.4 eV on Ti)", "starting_structure": "a guess, made by putting other elements into another crystal's structure, and relaxing or resizing it with learned potentials"}, "ground_state": {"method": "r²SCAN+U", "program": "dft", "energy_above_hull_meV_per_atom": 10, "magnetic_order": "ferromagnetic", "kind_of_order_is_decided_in_this_method": false}, "notes_on_the_results": {"notes": ["It stopped with an error.", "Perturbation theory here doesn't take r²SCAN+U with spin. So this calculation moves atoms for the vibrations and the Born charges, and takes the electronic permittivity from HSE06, or failing that from PBEsol. It also repeats the whole in PBEsol, for comparison. But where the gap on the k-mesh is under 0.3 eV, it first relaxes the crystal again, with a U or in PBEsol, and in PBEsol perturbation theory gives everything.", "The remaining notes are on the crystal's structure and ground state.", "The magnetic order is undecided, since the lowest states are too close to rank with confidence.", "The gap depends on the order: in r²SCAN+U and on the same k-points, another state, with opposed spins and no net moment, has a gap that is 0.09 eV wider."]}, "run_times": {"this_calculation": ["PBEsol+U single point (18 atoms, 48 k-points, spin-polarised): 6 s on 4 vCPUs (AMD EPYC).", "PBEsol+U single point, 2 runs (18 atoms, spin-polarised): 12 s (256 k-points) and 13 s (243 k-points) on 16 vCPUs (AMD EPYC).", "PBEsol+U relaxation (18 atoms, 128 k-points, spin-polarised, 7 steps): 16 s on 16 vCPUs (AMD EPYC).", "PBEsol+U single point with band energies, 3 runs (18 atoms, 243 k-points, spin-polarised): from 14 s (bands at 17 k-points) to 24 s (bands at 186 k-points) on 16 vCPUs (AMD EPYC), summing to 56 s.", "PBEsol+U DFPT Γ-point phonons, permittivity and Born charges with their ground state, stopped by an error (18 atoms, 243 k-points, spin-polarised): 79 min on 16 vCPUs (AMD EPYC).", "Together these used 21 vCPU-hours."]}}